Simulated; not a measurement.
{"film": "amorphous sp²-bonded BN", "guest": "Zn", "charge": "0", "method": "Plane-wave PAW DFT in our DFT code, at Γ, in fixed periodic cells with one added atom of the guest. Many starts were proposed by a learned potential, and r²SCAN found every structure here, with a cutoff of 330 eV, coarse grids and a held total spin. Energies are single points at those structures, with a free spin and the program's search for lower electronic states, in r²SCAN, r²SCAN+rVV10 and PBEsol at 570 eV, and in HSE06 and DD-PBE0 at 510 eV. (The cutoffs are smooth, and the program's warnings quote their upper ends, 10% higher.) Another method may prefer another site, spin or path than r²SCAN's. DD-PBE0 is PBE0 with 1/ε∞ of exact exchange, here 0.27. A full shell with a wide gap was tested for a magnetic state only in r²SCAN. There is no spin–orbit coupling, and no thermal or zero-point term. A cell's highest filled and lowest empty Kohn–Sham levels are given where they lie at the guest, shifted for its images, which can put them outside the gap.", "cells": "The film is modelled by 5 periodic cells, with no surface, which were chosen from 12 for a low energy and a wide gap. Each was built from chosen groups, with no dangling bond, by Wooten, Winer and Weaire's bond switching on our own rough springs, at a chosen 2.1 g/cm³, so its chemistry is assumed, and a deposited film has more defects. The learned potential PET-MAD-S 1.6 then relaxed each, with or without a brief anneal, and kept whichever of 20 or more local disturbances lowered it, and r²SCAN+rVV10 relaxed it to zero stress. This record uses 3 of them.", "check_against_measurements": "This film and charge haven't been checked. In the method's main check, which it missed, singly charged ions' barriers in SiO₂ and As₂Se₃ were about a quarter too low. Six looser comparisons were from 56% too low to 31% too high, and four disputed or doubtful measurements were missed by factors of 2 to 9.", "known_errors": "Cells' barriers scatter by a median 21% of their mean. A missed chain leaves a barrier too high, and a missed site too low. Searched twice as hard from another seed, 11 barriers under 2.8 eV moved by a mean of 7% (37% at worst). Higher ones are usually too high: 11 moved by a mean of 12% (39% at worst), mostly downwards. The RPA, at r²SCAN's structures, differed from 113 full shells' barriers by a mean of 4%, and VASP's r²SCAN from 14 barriers by 1%. In cells four times as large, 9 barriers at charge +1 moved by a mean of 1.4%, and 3 other saddles weren't found again. Real films have rarer and deeper traps, and other defects, than a few small cells do.", "film_alone": {"atoms_in_a_cell": {"B": 66, "N": 66}, "density_g_per_cm3": 2.14, "r²SCAN_permittivity_at_Γ_as_a_median_of_three_cells": {"static": 5.74, "optical": 3.69}, "gap_at_Γ_eV": {"r²SCAN": 2.53, "r²SCAN+rVV10": 2.5, "PBEsol": 1.99, "HSE06": 3.39, "DD-PBE0": 4.33}, "flaws_summed_over_these_cells": {"B with 4 bonds": 2}}, "definitions": "A cell's barrier is the highest top on the lowest chain of hops found that takes the guest from its lowest site to a site at least 10 Å away, and counts from the lowest site. The search, in r²SCAN, pulled the guest from the low sites in many directions, ran elastic bands between some of them, converged the saddles that mattered, and relaxed to both sides of each. The other methods were run only at the first site and r²SCAN's one or two highest tops, so they can miss their own highest. It's that atom's own barrier, with no field and no other defect. The charge is the whole cell's, and the barrier has no correction for its images. The film's strain energy is that of its atoms as they stand, with the guest taken away, over the untouched film. Its lasting change compares the last site with the first, each emptied and relaxed. Two of the film's atoms count as bonded up to 0.33 Å over their covalent radii's sum, unless both are Si, Ge, B or P and they share two or more N, O or C neighbours. A bond is listed as broken or made only if their distance also changes by over 0.5 Å, and a metal's contacts with metals, Si or Ge aren't listed.", "this_charge's_mean_energy_over_the_stablest_at_mid-gap_eV": {"r²SCAN": 0.0, "HSE06": 0.0}, "methods_spread_percent_of_r²SCAN's": 12, "methods_agree_on_the_cells'_order": false, "rates": {"about": "log₁₀ of the rate a second of such a move, from each method's mean barrier, with an assumed prefactor of 10¹³ a second, no field, and the film and the charge unchanged. An error of 0.2 eV is 1.5 powers of ten at 400 °C.", "100 °C": {"r²SCAN": -29.5, "r²SCAN+rVV10": -29.3, "PBEsol": -27.4, "HSE06": -31.8, "DD-PBE0": -32.4, "r²SCAN's_slowest_and_fastest_cells": [-35.1, -22.1]}, "400 °C": {"r²SCAN": -10.6, "r²SCAN+rVV10": -10.4, "PBEsol": -9.4, "HSE06": -11.9, "DD-PBE0": -12.2, "r²SCAN's_slowest_and_fastest_cells": [-13.7, -6.5]}}, "by_cell": {"cell 1": {"search": "6 paths that a learned potential proposed, 174 pulls (43 of them drawing together atoms of the film that had lost a bond) and 13 bands met 94 sites and 30 converged saddles, in 13,195 force calls, of which the last 7,324 gained little or nothing.", "r²SCAN": {"lowest_site": {"film's_bonds_changed": {"broken": {"B–N": 1}, "made": {"B–N": 2}}, "neighbours_Å": "N 2.03, B 2.05, N 2.16", "guest's_Bader_charge_e": 0.71, "cell's_moment_μB": 0, "film's_strain_energy_eV": 2.28, "atoms_within_3.6_Å_of_the_guest_xyz": "N -1.50 -1.29 0.44; B 0.93 1.70 0.67; N -0.69 1.06 -1.75; B -1.11 -1.44 1.88; N 0.20 2.74 -0.01; B -0.50 2.47 -1.23; B -2.17 0.82 -1.75; B -2.75 -1.22 -0.40; B -1.07 -2.83 0.35; B 0.04 0.89 -3.07; N -2.74 -0.55 -1.67; N -0.22 -2.66 1.87; N 1.96 2.08 1.58; B 2.74 -1.35 1.23; N -0.34 -3.33 -0.81; N 3.24 -0.02 1.18; N -1.51 -0.80 3.04"}, "highest_top": {"distance_from_the_lowest_site_Å": 10.1, "film's_bonds_changed_since_then": {"broken": {"B–N": 4}, "made": {"B–N": 3}}, "neighbours_Å": "N 2.40", "guest's_Bader_charge_e": 0.62, "cell's_moment_μB": 0.0, "guest's_Hirshfeld_moment_μB": 0.59, "lowest_empty_level": {"over_the_film's_valence_edge_eV": 0.71, "share_on_the_guest": 0.56}, "film's_strain_energy_eV": 1.96, "atoms_within_3.6_Å_of_the_guest_xyz": "N 0.46 2.35 0.02; N 1.69 0.11 -2.03; N -0.49 1.64 -2.23; B 2.69 0.14 -0.98; N -0.91 1.94 2.00; B -0.23 2.73 -1.26; B 1.95 2.36 0.12; B 0.86 1.13 -2.75; N 2.86 1.24 -0.08; B -2.22 1.79 1.47; N -2.83 0.51 1.47; B -0.05 2.92 1.39; B -2.29 -0.52 2.29; B -3.41 0.26 0.21; B 1.91 -1.20 -2.77"}, "hops": [{"top_eV": 1.14, "neighbours_at_the_top_Å": "B 2.05, N 2.06, N 2.12", "next_site_eV": 0.79, "neighbours_there_Å": "B 2.05, N 2.07, N 2.13", "guest_moves_Å": 0.2, "film's_largest_move_Å": 1.5, "lesser_sites_passed": 1}, {"top_eV": 2.89, "neighbours_at_the_top_Å": "N 2.12, N 2.15, N 2.21, B 2.32, N 2.39", "next_site_eV": 1.48, "neighbours_there_Å": "N 1.92, N 2.06, N 2.10, N 2.12", "guest_moves_Å": 3.1, "film's_largest_move_Å": 1.1}, {"top_eV": 2.45, "neighbours_at_the_top_Å": "N 1.89, N 1.92, N 2.34, N 2.39", "next_site_eV": 1.44, "neighbours_there_Å": "N 1.99, N 2.12, N 2.36", "guest_moves_Å": 3.6, "film's_largest_move_Å": 0.4}, {"top_eV": 3.27, "neighbours_at_the_top_Å": "N 2.02, N 2.09", "next_site_eV": 2.77, "neighbours_there_Å": "N 2.03, N 2.08, N 2.09", "guest_moves_Å": 4.1, "film's_largest_move_Å": 0.6, "lesser_sites_passed": 1}, {"top_eV": 3.3, "neighbours_at_the_top_Å": "N 2.40", "next_site_eV": 2.83, "neighbours_there_Å": "none (the nearest is N at 3.11)", "guest_moves_Å": 2.2, "film's_largest_move_Å": 1.0}], "film's_bonds_changed_at_the_end": {"broken": {"B–N": 4}, "made": {"B–N": 3}}, "lasting_change_in_the_film_eV": -0.03}}, "cell 2": {"search": "10 paths that a learned potential proposed, 238 pulls (12 of them drawing together atoms of the film that had lost a bond) and 10 bands met 69 sites and 41 converged saddles, in 12,433 force calls, of which the last 4,107 gained little or nothing.", "r²SCAN": {"lowest_site": {"film's_bonds_changed": {"broken": {"B–N": 2}, "made": {"B–N": 3}}, "neighbours_Å": "B 1.98, N 2.00, B 2.62", "guest's_Bader_charge_e": 0.6, "cell's_moment_μB": 0, "film's_strain_energy_eV": -0.63, "atoms_within_3.6_Å_of_the_guest_xyz": "B -0.40 -1.81 -0.71; N 1.23 1.50 0.51; N 2.40 -0.81 0.12; N 0.25 0.15 2.52; B 0.49 2.46 -0.39; B 2.51 0.69 0.08; B -1.14 0.40 2.33; B 0.69 1.51 2.03; N -1.01 2.56 -0.22; N 0.75 -2.71 -0.31; N -1.27 -2.00 -1.79; B 2.03 -2.07 -0.75; N -1.11 1.89 2.08; N -2.09 -0.67 2.36; B -1.96 -0.87 -2.47; B -1.21 -1.89 2.39; B -1.78 2.62 0.95; N -0.94 -2.89 1.37; B 0.47 -3.24 0.98; N -1.13 -0.04 -3.35"}, "highest_top": {"distance_from_the_lowest_site_Å": 6.2, "film's_bonds_changed_since_then": {"broken": {"B–N": 1}, "made": {"B–N": 1}}, "neighbours_Å": "B 2.17, N 2.35, N 2.37, B 2.39, N 2.41, N 2.46", "guest's_Bader_charge_e": 0.53, "cell's_moment_μB": 0, "highest_filled_level": {"over_the_film's_valence_edge_eV": 1.0, "share_on_the_guest": 0.27}, "film's_strain_energy_eV": -1.57, "atoms_within_3.6_Å_of_the_guest_xyz": "B -1.03 -1.90 0.22; N 2.00 0.36 1.19; N -2.03 -1.06 -0.60; B -0.89 1.52 1.62; N -2.01 1.11 0.74; N 0.35 2.23 0.99; B 2.49 -0.72 0.33; B -2.57 -0.21 0.45; B 1.76 1.80 1.02; N -0.06 -2.66 -0.72; N 1.96 -2.06 0.56; B 1.64 -0.02 2.54; B 1.37 -2.69 -0.61; B 1.29 -2.31 1.80; N -1.72 -2.50 1.50; B -2.46 -1.58 -1.83; B -2.59 2.34 0.28; N 1.57 -1.39 2.84; B -0.28 3.51 0.53; N -0.96 1.67 3.00; N 3.45 -0.58 -0.75"}, "hops": [{"top_eV": 1.29, "neighbours_at_the_top_Å": "B 2.52, N 2.52, B 2.54", "next_site_eV": 0.89, "neighbours_there_Å": "none (the nearest is B at 2.70)", "guest_moves_Å": 5.0, "film's_largest_move_Å": 0.6, "lesser_sites_passed": 4}, {"top_eV": 2.6, "neighbours_at_the_top_Å": "B 2.17, N 2.35, N 2.37, B 2.39, N 2.41, N 2.46", "next_site_eV": 1.87, "neighbours_there_Å": "B 2.19, N 2.21, B 2.40, N 2.46, N 2.52", "guest_moves_Å": 4.7, "film's_largest_move_Å": 0.3, "lesser_sites_passed": 1}, {"top_eV": 2.5, "neighbours_at_the_top_Å": "N 2.02, B 2.17, N 2.21, N 2.35, B 2.36, N 2.47", "next_site_eV": 1.48, "neighbours_there_Å": "N 1.99, N 2.02, N 2.17", "guest_moves_Å": 3.6, "film's_largest_move_Å": 0.3, "lesser_sites_passed": 1}], "film's_bonds_changed_at_the_end": {"broken": {"B–N": 1}, "made": {"B–N": 1}}, "lasting_change_in_the_film_eV": 0.0}}, "cell 3": {"search": "6 paths that a learned potential proposed, 250 pulls (40 of them drawing together atoms of the film that had lost a bond) and 14 bands met 124 sites and 29 converged saddles, in 17,337 force calls, of which the last 7,435 gained little or nothing.", "r²SCAN": {"lowest_site": {"film's_bonds_changed": {"broken": {"B–N": 3}, "made": {"B–N": 5, "B–B": 1}}, "neighbours_Å": "N 1.80, N 1.84", "guest's_Bader_charge_e": 1.12, "cell's_moment_μB": 0, "film's_strain_energy_eV": 2.02, "atoms_within_3.6_Å_of_the_guest_xyz": "N 1.64 -0.29 0.69; N -1.09 1.20 -0.87; B -1.88 1.58 0.22; B -0.38 1.56 -2.01; B 2.51 0.68 0.04; B 1.80 -0.42 2.09; N -1.26 2.01 1.51; N 2.24 1.06 -1.32; N -1.55 -0.36 2.39; N 0.32 0.61 -2.90; B -0.42 -1.18 2.85; B 1.71 0.48 -2.57; N 0.80 -0.46 3.14; B -1.59 1.15 2.62; B -2.57 -1.16 1.83"}, "highest_top": {"distance_from_the_lowest_site_Å": 7.1, "film's_bonds_changed_since_then": {"broken": {"B–B": 1}, "made": {"B–N": 1}}, "neighbours_Å": "B 1.99, B 2.01, N 2.05, B 2.11, N 2.16", "guest's_Bader_charge_e": 0.67, "cell's_moment_μB": 0, "film's_strain_energy_eV": 0.74, "atoms_within_3.6_Å_of_the_guest_xyz": "B -1.51 -1.07 0.74; B 0.45 0.69 1.84; N 1.65 0.79 -0.94; B 0.69 0.36 -1.96; N -1.53 -1.34 -0.73; N -0.46 1.21 -2.05; B 1.37 2.01 -0.13; N -2.21 0.22 1.04; N 1.27 1.95 1.30; N -0.78 -2.06 1.62; N 1.08 -0.55 2.58; N 0.96 -0.83 -2.68; B -1.00 -2.55 -1.33; N -0.70 1.18 2.78; B 0.23 -1.66 2.68; B -1.95 0.55 2.46; B 0.07 2.57 -2.11; B -1.82 1.08 -2.61; B -2.77 -1.10 -1.56; B 3.05 0.69 -1.26; N 1.06 3.00 -1.17; B -0.52 -3.34 1.01"}, "hops": [{"top_eV": 0.99, "neighbours_at_the_top_Å": "N 1.93, N 1.98, B 2.16, N 2.20", "next_site_eV": 0.42, "neighbours_there_Å": "B 2.01, N 2.05, N 2.06, B 2.23", "guest_moves_Å": 2.0, "film's_largest_move_Å": 0.7}, {"top_eV": 1.39, "neighbours_at_the_top_Å": "B 2.10, N 2.20, N 2.21", "next_site_eV": 1.1, "neighbours_there_Å": "B 2.15, N 2.22, N 2.31", "guest_moves_Å": 1.7, "film's_largest_move_Å": 1.4, "lesser_sites_passed": 2}, {"top_eV": 3.26, "neighbours_at_the_top_Å": "B 2.24, B 2.25, N 2.41, N 2.45, N 2.46, B 2.48", "next_site_eV": 1.7, "neighbours_there_Å": "B 1.98, N 2.00, N 2.37, N 2.38, B 2.55, B 2.56", "guest_moves_Å": 5.6, "film's_largest_move_Å": 0.9}, {"top_eV": 3.56, "neighbours_at_the_top_Å": "B 1.99, B 2.01, N 2.05, B 2.11, N 2.16", "next_site_eV": 2.41, "neighbours_there_Å": "N 2.03, N 2.04, B 2.15, N 2.28, B 2.41", "guest_moves_Å": 3.6, "film's_largest_move_Å": 0.9}, {"top_eV": 2.64, "neighbours_at_the_top_Å": "N 2.07, N 2.12, B 2.35, N 2.39, B 2.50", "next_site_eV": 0.95, "neighbours_there_Å": "none (the nearest is N at 2.69)", "guest_moves_Å": 4.1, "film's_largest_move_Å": 0.4, "lesser_sites_passed": 1}], "film's_bonds_changed_at_the_end": {"broken": {"B–B": 1, "B–N": 1}, "made": {"B–N": 1}}, "lasting_change_in_the_film_eV": -0.85}}}, "doubts": ["Some of these results are doubtful; see the notes after them."], "notes_on_the_results": {"doubts": ["At the highest top in cell 1, in r²SCAN, HSE06 and DD-PBE0, much of the spin lies in the film, away from the guest.", "At the highest top in cell 1, the state in r²SCAN, r²SCAN+rVV10, PBEsol, HSE06 and DD-PBE0 has opposite spins on different atoms, but the structure was found without spin.", "In cell 1 the single points put the barrier far from the search's own, so an electronic state probably differs."]}, "run_times": ["further relaxations at one charge, in r²SCAN at the searches' cutoff, in our DFT code, 3 runs (133 atoms): 1,420 to 3,693 s each on 8 vCPUs (AMD EPYC, Intel Xeon).", "a stretch of the search for hops, in r²SCAN at the searches' cutoff, in our DFT code, 11 runs (133 atoms): 146 to 7,859 s each on 16 vCPUs (AMD EPYC, Intel Xeon).", "searches for saddles and their ends with a learned potential, and not DFT, 6 runs (133 atoms): 489 to 686 s each on one shared H100.", "saddles from proposed paths, in r²SCAN at the searches' cutoff, in our DFT code, 3 runs (133 atoms): 1,967 to 6,730 s each on 8 vCPUs (Intel Xeon).", "bands that could complete a lower chain, in r²SCAN at the searches' cutoff, in our DFT code, 2 runs (133 atoms): 31 to 53 s each on one H100.", "single points in r²SCAN, with the search for lower states, in our DFT code, 11 runs (132 to 133 atoms): 189 to 1,905 s each on 8 vCPUs (Intel Xeon).", "single points in r²SCAN, then r²SCAN+rVV10, then PBEsol, with the search for lower states, in our DFT code, 8 runs (133 atoms): 108 to 754 s each on 8 vCPUs (AMD EPYC, Intel Xeon).", "single points in HSE06, then DD-PBE0, with the search for lower states, in our DFT code, 7 runs (133 atoms): 13 to 28 s each on one H100.", "single points in HSE06, then DD-PBE0, with the search for lower states, in our DFT code (133 atoms): 828 s on 16 vCPUs (Intel Xeon).", "relaxations of the film with the guest taken out, in r²SCAN at the searches' cutoff, in our DFT code, 3 runs (132 atoms): 484 to 967 s each on 4 vCPUs (Intel Xeon)."]}